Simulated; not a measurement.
{"formula": "Cu2TiS3", "space_group": "C2/m", "property": "lattice thermal conductivity", "of": {"temperature_K": 600}, "method": {"name": "the phonons' Boltzmann equation with three-phonon, four-phonon and isotope scattering, and wave-like tunnelling between branches, on forces from r²SCAN", "program": "The DFT code, phono3py 4.13 and FourPhonon 1.3, with our own scripts for the force constants", "known_error": "In our tests near 300 K, some in PBEsol, crystals that were too anharmonic for this method or had imaginary modes came out at 0.3 to 4 times the measured value."}, "notes": ["The crystal is taken as perfectly ordered, and any mixing of its elements on one kind of site, as in a solid solution, would usually lower the conductivity, and greatly if their masses differ widely.", "An element's sites are numbered in the order in which the structure lists them.", "Wavevectors q are in the reciprocal axes of the conventional cell.", "The remaining notes are on the crystal's structure and ground state.", "r²SCAN puts Cu's and Ag's filled d levels too high, so such a compound's gap is typically 0.6 to 1.1 eV too narrow, and can close."], "caution": "Some of these results are doubtful; see the notes after them.", "structure": {"cell": {"a": 17.871, "b": 3.605, "c": 6.39, "beta": 93.38}, "sites": [["Cu", "4i", 0.0383, 0, 0.1761], ["Cu", "4i", 0.2952, 0, 0.5455], ["Ti", "4i", 0.3513, 0, 0.946], ["S", "4i", 0.0917, 0, 0.8541], ["S", "4i", 0.2424, 0, 0.2132], ["S", "4i", 0.4179, 0, 0.6464]], "relaxed_in": "r²SCAN", "starting_structure": "a calculated one from the Alexandria database"}, "values": {"conductivity_W_per_m_K": null}, "ground_state": {"method": "r²SCAN", "program": "dft", "energy_above_hull_meV_per_atom": 20, "magnetic_order": "none"}, "notes_on_the_results": {"notes": ["The conductivity isn't settled, since at 600 K the calculated widths of its phonons are on average 17.3% of their frequencies, counting none as over 100%, and we trust this perturbation theory only up to 8%. The fitted force constants give no imaginary phonon.", "The solution itself came to 0.63 W/(m K), as a mean over directions. That and the figures below may be far off, and count as no values. In our tests, crystals that were too anharmonic mostly came out at 0.4 to 0.9 times their measured conductivities, but CuI at 4 times. The force constants were fitted to the forces in 118 randomly displaced supercells, with Born charges found by perturbation theory with r²SCAN.", "By direction, the solution came to 0.60 W/(m K) along a, 0.80 along b and 0.46 along c, and its principal values are 0.38, 0.70 and 0.80. The lowest lies 30° from c.", "The heat capacity is 2.36 MJ/(m³ K). In displacements as large as classical thermal motion's, the cubic forces are 30% of the harmonic ones. The strongest bonds set that figure, which says little of a loosely held atom. Over all the modes, most of which carry little heat, the phonons' widths are on average 17.3% of their frequencies. Four-phonon collisions make 38% of the scattering of those that carry the heat.", "Half of the heat is carried by phonons below 61 cm⁻¹, and nine tenths below 198, in a spectrum that reaches 407. Half is carried by free paths of over 2.3 nm, in modes that hold 1.3% of the heat capacity. Half is carried by phonons that are faster than 2.1 km/s, and half by those that live longer than 1.1 ps. These medians follow whichever modes still carry the heat, so more scattering can raise them. Those figures are of the mean over directions. In the worst one, half of the heat is carried by modes that hold 0.18% of the heat capacity, and the carriers' velocities have a median component that way of 1.5 km/s, and their lifetimes a median of 2.1 ps. In the best, those are 2.4%, 1.6 km/s and 0.70 ps.", "By frequency, in steps of 50 cm⁻¹ from zero, the shares of the heat are 37, 34, 11, 8, 3 and 3%, with 4% above 300. By branch, counted from the lowest at each wavevector, the first 6 carry 8, 20, 18, 9, 5 and 3%, and the other 30 together 37%.", "These are the 8 modes with the largest shares of the heat on this mesh of 810 wavevectors, each with its number of equivalent wavevectors, its frequency, speed and lifetime, and their joint share: branch 3 at q = (0, 0, 1/9), ×2, 27 cm⁻¹, 5.0 km/s, 7.4 ps, 4.7%; branch 3 at q = (1/3, 0, 0), ×2, 36 cm⁻¹, 5.7 km/s, 4.4 ps, 4.0%; branch 2 at q = (1/3, 0, 0), ×2, 17 cm⁻¹, 2.6 km/s, 18 ps, 3.5%; branch 1 at q = (1/3, 0, 0), ×2, 14 cm⁻¹, 2.2 km/s, 19 ps, 2.4%; branch 2 at q = (0, 1/15, 0), ×2, 15 cm⁻¹, 2.5 km/s, 14 ps, 2.4%; branch 4 at q = (0, 1/15, 2/9), ×4, 57 cm⁻¹, 3.9 km/s, 2.5 ps, 1.4%; branch 1 at q = (1/3, 1/15, 0), ×4, 22 cm⁻¹, 2.5 km/s, 4.4 ps, 1.3%; branch 2 at q = (0, 0, 1/9), ×2, 15 cm⁻¹, 2.6 km/s, 7.3 ps, 1.2%. The modes nearest Γ also stand for the longer waves that the mesh misses, so their shares, and those of the lowest frequencies, depend on the mesh. The four-phonon rates are sampled at random, so the lifetime and share of a mode that is scattered mostly that way can be far off.", "It would be 51% higher without four-phonon scattering, the same with one isotope of each element, and 1% lower by relaxation times, which treat every collision as resisting the flow. Tunnelling between modes gives 45% of it, or 0.28 W/(m K), which is left out of the shares of the heat above. Our own correction for the longest sound waves, which phono3py's mesh samples poorly, gives 6% of the conductivity. In grains of 100 nm, whose walls scatter every phonon, it is 0.60 W/(m K), or 95% as much. That includes 0.28 W/(m K) of tunnelling, which was calculated again with the walls' scattering added to the modes' widths. Of the heat in those grains, tunnelling aside, half is carried below 68 cm⁻¹ and nine tenths below 207, and the lowest three branches carry 42%. With tunnelling, the conductivity within such a grain is 0.56 W/(m K) along a, 0.78 along b and 0.44 along c. Tunnelling isn't calculated again for the mean values without four-phonon scattering and with one isotope of each element, but is held at 0.28 W/(m K).", "By the fitted force constants, the lowest optical mode at Γ is 40 cm⁻¹, moving the atoms mostly along b, with 85% of its kinetic energy on Cu (74% on Cu2 and 12% on Cu1); and the lowest mode of the waves that double the cell, at the zone-boundary point q = (1, 0, 0), is 30 cm⁻¹, moving the atoms mostly along b, with 80% of its kinetic energy on Cu (73% on Cu2) and 16% on S. Under 40 cm⁻¹ the fit can be off by tens of cm⁻¹, and can hide a weak instability. A mode can be low because its atoms are heavy, so these shares needn't show which atom is held most loosely.", "At 600 K its phonons are strongly damped. Heat then also shifts their frequencies, which is left out, and can change the value by a third or more.", "A separate calculation of its harmonic spectrum, by frozen waves, found no imaginary mode at its own wavevectors."]}, "run_times": {"this_property": ["Drawing of randomly displaced supercells: 2 s on 4 vCPUs (AMD EPYC).", "r²SCAN single point, 122 runs: from 13 s (36 atoms, 36 k-points) to 64 s (60 atoms, 24 k-points) on 16 vCPUs, summing to 53 min.", "r²SCAN DFPT permittivity and Born charges with their ground state (12 atoms, 200 k-points, 720-point k-mesh for the density and further k-points of its own for the field's response): 3.3 min on 16 vCPUs (AMD EPYC).", "phono3py and FourPhonon, phonon Boltzmann transport with three-phonon scattering and randomly sampled four-phonon processes, after a fit of force constants to given forces (12 atoms, 810 three-phonon q-points): 7.3 min on 16 vCPUs (AMD EPYC).", "Together these used 17 vCPU-hours."]}}